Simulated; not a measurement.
{"formula": "BaLaCuTe2S", "space_group": "Cmcm", "property": "effective masses", "method": {"name": "r²SCAN+rVV10 without spin–orbit coupling or phonons, as the bare bands' conductivity masses, averaged over each edge's carriers at 300 K", "program": "The DFT code and BoltzTraP2 26.3.1", "known_error": "In our tests against HSE06 with spin–orbit coupling, r²SCAN's mean masses were 8% off for the electrons of 12 semiconductors and 13% off for the holes of nine, which were mostly too light."}, "notes": ["A carrier's mass is the harmonic mean over directions.", "The distance to the next band is the least at one k-point, among the states within 0.1 eV of the edge.", "Spin–orbit coupling on its heavy atoms can change the masses markedly.", "Coordinates of k are in the reciprocal axes of the conventional cell.", "The remaining notes are on the crystal's structure and ground state.", "r²SCAN+rVV10 puts Cu's and Ag's filled d levels too high, so such a compound's gap is typically 0.6 to 1.1 eV too narrow, and can close.", "With spin–orbit coupling a gap in r²SCAN+rVV10 is usually too narrow, so it needn't be nearer the real one than the gap without."], "structure": {"cell": {"a": 4.382, "b": 14.683, "c": 10.999}, "sites": [["Ba", "4c", 0, 0.2811, 0.25], ["La", "4a", 0, 0, 0], ["Cu", "4c", 0, 0.5289, 0.25], ["Te", "8f", 0, 0.3527, 0.5702], ["S", "4c", 0, 0.9428, 0.25]], "relaxed_in": "r²SCAN+rVV10", "starting_structure": "a calculated one from the Open Quantum Materials Database"}, "values": {"electron_mass_mₑ": 0.51, "electron_masses_by_direction_mₑ": {"along a": 0.33, "along b": 0.6, "along c": 0.84}, "electron_density_of_states_mass_mₑ": 0.54, "effective_density_of_conduction_states_at_300_K_per_cm3": 9.9e+18, "conduction_bottom_at": "zone-boundary point k = (0, 1, 0)", "distance_to_the_next_conduction_band_eV": 0.49, "hole_mass_mₑ": 0.75, "hole_masses_by_direction_mₑ": {"along a": 0.42, "along b": 0.74, "along c": 3.9}, "hole_density_of_states_mass_mₑ": 1.0, "effective_density_of_valence_states_at_300_K_per_cm3": 2.6e+19, "valence_top_at": "Γ", "distance_to_the_next_valence_band_eV": 0.0}, "ground_state": {"method": "r²SCAN+rVV10", "program": "dft", "energy_above_hull_meV_per_atom": 43, "magnetic_order": "none"}, "run_times": {"this_property": ["r²SCAN+rVV10 single point with band energies, 6 runs (12 atoms, 80 k-points): from 14 s (bands at 42 k-points) to 35 s (bands at 250 k-points) on 16 vCPUs (AMD EPYC), summing to 2.5 min.", "BoltzTraP2, band interpolation and Boltzmann transport (12 atoms, 6 bands, 610 irreducible k-points): 12 s on 4 vCPUs (AMD EPYC).", "Together these used 41 vCPU-minutes."]}}